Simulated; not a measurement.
{"formula": "Rb2HgZn2Se4", "space_group": "C2/m", "property": "electric field gradients and quadrupole couplings", "method": {"name": "r²SCAN+rVV10", "program": "dft", "known_error": "These runs use's own PAW data, which differ from the ground state's."}, "notes": ["The gradients are for atoms at rest. Vzz is the tensor's principal value of largest size. A coupling is the size of eQVzz/h, for the isotope's tabulated quadrupole moment Q (Stone, IAEA, INDC(NDS)-0833, 2021). A site's number counts its element's sites in the structure's order.", "Spin–orbit coupling is left out, which can move the gradients at and beside Hg. In our tests it moved some heavy elements' by next to nothing, and Bi's in Bi₂Se₃ by over half.", "We haven't compared a gradient at Hg with measurement, so the known error doesn't cover it.", "The remaining notes are on the crystal's structure and ground state.", "Without spin–orbit coupling, a narrow gap in r²SCAN+rVV10 of a compound of Sb, Te, Hg or Tl can be too wide as well as too narrow."], "caution": "Some of these results are doubtful; see the notes after them.", "values": {"sites": {"Rb": {"Vzz_1e21_V_per_m2": 2.18, "asymmetry": 0.62, "isotope": "87Rb", "quadrupole_coupling_size_MHz": 7.04, "highest_NQR_line_MHz": 3.74}, "Hg": {"Vzz_1e21_V_per_m2": 45.0, "asymmetry": 0.06, "Vzz_axis": "at 89° to its shortest bond (to Se)", "isotope": "201Hg", "quadrupole_coupling_size_MHz": 421, "highest_NQR_line_MHz": 211}, "Zn": {"Vzz_1e21_V_per_m2": -2.61, "asymmetry": 0.93, "isotope": "67Zn", "quadrupole_coupling_size_MHz": 7.71, "highest_NQR_line_MHz": 2.06}, "Se1": {"Vzz_1e21_V_per_m2": -6.2, "asymmetry": 0.88}, "Se2": {"Vzz_1e21_V_per_m2": -5.48, "asymmetry": 0.8}}}, "structure": {"cell": {"a": 16.622, "b": 4.037, "c": 7.725, "beta": 108.99}, "sites": [["Rb", "4i", 0.1246, 0, 0.529], ["Hg", "2a", 0, 0, 0], ["Zn", "4i", 0.3253, 0, 0.0126], ["Se", "4i", 0.2169, 0, 0.1843], ["Se", "4i", 0.4712, 0, 0.2185]], "relaxed_in": "r²SCAN+rVV10", "starting_structure": "a calculated one from the Alexandria database"}, "ground_state": {"method": "r²SCAN+rVV10", "program": "dft", "energy_above_hull_meV_per_atom": 39, "magnetic_order": "none"}, "notes_on_the_results": {"notes": ["Where the asymmetry is near 1, Vzz's sign and axis say little."]}, "run_times": {"this_property": ["r²SCAN+rVV10 single point with electric field gradients (9 atoms, 160 k-points): 35 s on 4 vCPUs (Intel Xeon)."]}}